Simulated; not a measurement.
{"formula": "RbI", "space_group": "Fm-3m", "property": "sound speeds, the Debye temperature, and rough estimates of the thermal conductivity", "method": {"name": "Christoffel's equation for sound, starting from the crystal as relaxed in BEEF-vdW", "program": "VASP 6.6.1", "run_in": "BEEF-vdW", "by_quantity": ["Debye temperature, longitudinal speed of sound, transverse speed of sound: BEEF-vdW, from the elastic constants"], "in_general": "The elastic constants, from strained cells in the ground state's own method, give the speeds and the Debye temperature. Cahill's model gives the conductivity of a glass, and Slack's formula a rough one for the crystal, with no scattering calculated and the anharmonicity guessed from Poisson's ratio. In our test on 51 measured crystals, with r²SCAN's elastic constants, Slack's was typically off by a factor of 2.6, either way. The ground state's own program gives the stresses. Our own scripts fit the elastic constants to them, and apply the published formulas."}, "structure": {"cell": {"a": 7.563}, "sites": [["Rb", "4a", 0, 0, 0], ["I", "4b", 0.5, 0.5, 0.5]], "relaxed_in": "BEEF-vdW", "starting_structure": "a measured one from the Crystallography Open Database"}, "values": {"longitudinal_sound_speed_of_a_polycrystal_in_km/s": 2.27, "shear_sound_speed_of_a_polycrystal_in_km/s": 1.27, "Debye_mean_of_the_sound_speeds_in_km/s": 1.36, "highest_sound_speed_in_any_direction_in_km/s": 2.7, "lowest_sound_speed_in_any_direction_in_km/s": 0.98, "acoustic_impedance_of_a_polycrystal_in_MRayl": 7.4, "Debye_temperature_from_the_elastic_constants_in_K": 107, "least_lattice_thermal_conductivity_at_300_K_by_Cahill's_model_in_W/(m_K)": 0.19, "lattice_thermal_conductivity_at_300_K_by_Slack's_formula_in_W/(m_K)": 1.2}, "notes_on_the_results": {"notes": ["Sound, from the elastic constants by VASP's BEEF-vdW: in a polycrystal 2.27 km/s lengthwise and 1.27 in shear, from a bulk modulus of 9.8 GPa, a shear modulus of 5.2 GPa and a density of 3.26 g/cm³. Its acoustic impedance is 7.4 MRayl.", "The three waves' speeds in km/s are 2.70, 0.98 and 0.98 along a. Over all directions they range from 0.98 to 2.70.", "Debye temperature: 107 K, from a mean speed of 1.36 km/s, which is over the single crystal's directions and weights the slowest waves most.", "Cahill's model gives 0.19 W/(m K) at 300 K for the conductivity that its lattice would have as a glass, which is roughly the least that it could have.", "Slack's formula gives 1.2 W/(m K) at 300 K, for 2 atoms in the primitive cell and a Grüneisen parameter of 1.62, which is only guessed from Poisson's ratio, 0.27. No scattering of phonons was calculated."]}, "run_times": {"this_calculation": ["The learned potential PET-OMat, finite-difference Hessian to precondition DFT's relaxation, 2 runs (2 atoms): 1 s each on 4 vCPUs (AMD EPYC).", "VASP, BEEF-vdW relaxation in a fixed cell for the elastic constants, 2 runs (2 atoms, 6×6×6 k-mesh, 1 step): 23 to 26 s each on 16 vCPUs (Intel Xeon).", "Together these used 13 vCPU-minutes."]}}